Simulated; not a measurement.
{"material": "amorphous Si₆₁Ti₂₅Al₈Zr₆ oxide", "family": "silicate glasses and oxynitrides", "design": {"base": "Si", "second": "Ti", "second_percent": 25, "third": "Zr", "third_percent": 6, "fourth": "Al", "fourth_percent": 8, "nitrogen": 0}, "nominal_atomic_percent": {"Al": 2.7, "O": 66.22, "Si": 20.61, "Ti": 8.45, "Zr": 2.03}, "method": "The learned potential PET-MAD-S 1.6 cooled 6 melts of about 100 atoms (starting temperature 4000 to 4400 K) at 89 to 98 K/ps, with its pressure corrected to DFT's, to 45% of their starting temperature, and then to 300 K in a few ps. r²SCAN+rVV10 then relaxed each glass's atoms and volume at 0 K. Springs kept the hot anions from pairing. So fast a quench leaves more disorder than a real glass has, and the composition may really crystallise or unmix. VASP then calculated the cells in r²SCAN+rVV10 at one k-point, without spin. A cell counts as relaxed if no force is over 0.15 eV/Å. A learned potential proposes how the ions follow a strain or a field, and directions in which it slides are pinned. That can leave one cell's modulus a fifth too high. The moduli are Voigt's averages, an upper bound. Neighbours are counted within 1.32 times the cation's usual distance to its three nearest anions, and their means are over the cations. The mean bond length averages each kind of bond's median. The formation energy is from the elements' crystals and molecules, whose runs had their own cutoff and k-meshes, with no correction. The electrons' responses are plain r²SCAN's. The spectrum is of independent electrons on a finer mesh, with the empty bands raised by HSE06's shift. Tauc's line is fitted where α is 30,000 to 200,000 per cm, and no gap is given where it ends well below the cells' lowest transitions. The index is at 633 nm, from ε∞ in a finite field, with that spectrum's dispersion.", "check_against_measurements": {"summary": "Against measurements on dense films and bulk glasses of oxides and oxynitrides, this method's mean error, and its root-mean-square error in a change, were: density 1% low and 5% (45 cases); Young's modulus 18% low and 21% (29 cases); index 1% high and 3% (34 cases); dielectric constant κ 3% low and 37% (76 cases); Tauc gap 13% low and 23% (31 cases, and 1 with no value). Over amorphous materials of all sorts, they were 1% high and 2% for 50 bond lengths, and 1% high and 13% for 53 coordination numbers. No formation energy or thermal conductivity was compared.", "properties": {"density": {"bar": "met", "least_change_taken_as_resolved": "12%"}, "Young's modulus": {"bar": "missed, with an error in a change of 21% (23% among films), against a bar of 11% and 64% for predicting no change", "least_change_taken_as_resolved": "26%"}, "refractive index": {"bar": "missed, with an error in a change of 4.1% among films, against a bar of 3.5% and 19% for predicting no change", "least_change_taken_as_resolved": "7%"}, "dielectric constant κ": {"bar": "missed, with an error in a change of 37% (45% among films), against a bar of 15% and 90% for predicting no change", "least_change_taken_as_resolved": "45%"}, "Tauc gap": {"bar": "missed, with an error in a change of 23%, against a bar of 9% and 39% for predicting no change", "least_change_taken_as_resolved": "26%"}, "mean bond length": {"bar": "missed, with an error in a change of 2.7% among films, against a bar of 2% and 22% for predicting no change", "least_change_taken_as_resolved": "4%"}, "mean coordination number": {"bar": "missed, with an error in a change of 13% (15% among films), against a bar of 10% and 69% for predicting no change", "least_change_taken_as_resolved": "17%"}}}, "density_g_per_cm3": {"mean": 2.823, "standard_error": 0.05, "cells": 6}, "youngs_modulus_gpa": {"mean": 74.724, "standard_error": 4.381, "cells": 6}, "refractive_index": {"mean": 1.73, "standard_error": 0.01, "cells": 4}, "static_dielectric_constant": {"mean": 7.309, "standard_error": 0.274, "cells": 4}, "tauc_gap_ev": {"mean": 4.512, "standard_error": 0.114, "cells": 4}, "mean_coordination": {"mean": 4.31, "standard_error": 0.04, "cells": 6}, "mean_bond_length_angstrom": {"mean": 1.727, "standard_error": 0.005, "cells": 6}, "formation_energy_ev_per_atom": {"mean": -3.08, "standard_error": 0.004, "cells": 6}, "reuss_lower_bound_on_youngs_modulus_gpa": 68.223, "neighbours": {"Al": {"O": {"number": 4.125, "median_distance_angstrom": 1.753}}, "O": {"Al": {"number": 0.166, "median_distance_angstrom": 1.753}, "Si": {"number": 1.251, "median_distance_angstrom": 1.622}, "Ti": {"number": 0.618, "median_distance_angstrom": 1.847}, "Zr": {"number": 0.163, "median_distance_angstrom": 2.043}}, "Si": {"O": {"number": 4.016, "median_distance_angstrom": 1.622}}, "Ti": {"O": {"number": 4.824, "median_distance_angstrom": 1.847}}, "Zr": {"O": {"number": 5.417, "median_distance_angstrom": 2.043}}}, "spectrum": {"note": "Near and below the gap it includes the defect states that so fast a quench leaves.", "photon_energy_ev": [3.5, 4.0, 4.5, 5.0, 5.5, 6.0, 6.5, 7.0, 7.5], "epsilon_2": [0.0, 0.0, 0.012, 0.238, 0.716, 1.467, 1.865, 1.823, 1.887]}, "notes_on_the_results": {"remarks": ["HSE06's highest filled and lowest empty levels at Γ, which may be a defect's, lie 4.31, 4.59, 4.67, 4.75 eV apart in the cells. It puts the six levels on each side of the gap 1.31 eV further apart, on average, than r²SCAN does.", "Tauc's line is fitted to the cells' mean r²SCAN spectrum of independent electrons, raised by that much, where α is 30,000 to 200,000 cm⁻¹. α first reaches 10,000 cm⁻¹ at 4.80 eV and 100,000 cm⁻¹ at 5.55 eV.", "The cells' own indices are 1.753, 1.718, 1.740, 1.707, and those cells' mean density is 2.889 g/cm³."]}, "run_times": ["melt and quench on the learned potential PET-MAD-S 1.6 (with VASP's single points, to correct its pressure), 6 runs (98 to 101 atoms): 4,873 to 5,704 s each on 4 vCPUs (AMD EPYC).", "r²SCAN+rVV10 relaxation in VASP, 6 runs (98 to 101 atoms): 684 to 1,617 s each on 16 vCPUs (AMD EPYC, Intel Xeon).", "r²SCAN response to a field in VASP, 4 runs (98 to 101 atoms): 1,531 to 1,934 s each on 16 vCPUs (AMD EPYC).", "r²SCAN+rVV10 force constants in VASP, 4 runs (98 to 101 atoms): 716 to 1,025 s each on 16 vCPUs (AMD EPYC).", "r²SCAN+rVV10 elastic constants in VASP, 6 runs (98 to 101 atoms): 747 to 1,355 s each on 16 vCPUs (AMD EPYC, Intel Xeon).", "HSE06 levels in VASP, 4 runs (98 to 101 atoms): 141 to 189 s each on 16 vCPUs (AMD EPYC, Intel Xeon).", "r²SCAN optical spectrum in VASP, 4 runs (98 to 101 atoms): 433 to 767 s each on 16 vCPUs (AMD EPYC, Intel Xeon).", "r²SCAN response to a field in VASP (again, by damped steps, as the Born charges had missed their sum rule) (101 atoms): 2,149 s on 16 vCPUs (AMD EPYC)."]}